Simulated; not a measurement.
{"material": "amorphous Zn₇₆Sn₁₈Ga₆ oxide", "nominal_atomic_percent": {"Ga": 2.71, "O": 54.75, "Sn": 8.14, "Zn": 34.39}, "how_its_cells_were_made": "The learned potential PET-MAD-S 1.6 cooled 6 melts of about 100 atoms (starting temperature 2400 to 3500 K) at 53 to 78 K/ps, with its pressure corrected to DFT's, to 45% of their starting temperature, and then to 300 K in a few ps. VASP, in r²SCAN+rVV10 without spin, then relaxed each glass's atoms and volume at 0 K. Springs kept the hot anions from pairing. So fast a quench leaves more disorder than a real glass has, and the composition may really crystallise or unmix.", "cell": "Number 5 of 6. One cell's values scatter about the glass's.", "atoms_in_the_cell": {"Ga": 4, "O": 54, "Sn": 7, "Zn": 34}, "structure": {"method": "A learned potential's quench, last relaxed in r²SCAN+rVV10 by our DFT code.", "cubic_cell_side_angstrom": 10.576, "positions_angstrom": {"Ga": [[6.36, 3.74, 0.85], [4.17, 5.65, 3.31], [1.44, 2.87, 10.01], [10.22, 0.35, 6.82]], "O": [[4.78, 10.28, 2.53], [8.06, 4.24, 1.43], [2.68, 5.23, 2.33], [2.41, 6.14, 10.1], [0.56, 4.24, 9.04], [5.44, 6.5, 6.22], [1.69, 9.12, 9.84], [6.78, 0.02, 10.4], [2.66, 4.19, 6.83], [10.11, 7.06, 8.86], [7.69, 7.22, 0.97], [4.83, 8.18, 10.55], [1.41, 3.62, 4.61], [9.99, 4.9, 3.37], [5.42, 3.46, 7.23], [6.26, 9.34, 5.44], [4.08, 0.56, 9.82], [6.1, 0.64, 7.72], [9.62, 8.55, 3.1], [6.29, 2.88, 9.78], [5.06, 7.26, 3.06], [0.4, 0.13, 1.74], [7.68, 6.41, 3.79], [8.95, 0.04, 8.14], [0.08, 2.13, 6.39], [0.77, 7.16, 4.68], [8.4, 7.56, 6.33], [2.25, 8.2, 2.02], [2.07, 6.82, 7.24], [1.01, 9.71, 7.07], [3.2, 3.4, 9.75], [4.19, 9.12, 7.73], [3.27, 1.18, 7.09], [3.5, 9.11, 5.12], [0.92, 1.32, 9.22], [3.28, 6.05, 4.9], [3.18, 2.04, 2.45], [5.14, 4.25, 4.1], [9.44, 9.21, 0.15], [10.52, 6.59, 1.29], [5.23, 5.14, 1.17], [0.81, 3.3, 1.09], [8.18, 2.75, 7.79], [10.23, 4.86, 6.3], [9.75, 2.03, 3.3], [7.92, 3.33, 5.1], [5.9, 2.25, 1.86], [8.82, 1.71, 0.14], [9.1, 10.41, 5.42], [6.99, 8.57, 8.52], [7.87, 10.5, 2.76], [1.13, 0.05, 4.34], [7.72, 5.76, 8.59], [5.46, 1.31, 5.0]], "Sn": [[4.63, 10.47, 6.25], [7.65, 1.3, 9.06], [9.83, 10.57, 3.53], [1.52, 5.53, 5.7], [9.9, 3.4, 4.76], [8.81, 5.97, 2.14], [5.41, 9.61, 9.3]], "Zn": [[1.82, 3.5, 2.7], [6.24, 10.44, 3.78], [6.82, 4.18, 8.37], [9.57, 2.92, 1.53], [4.51, 4.69, 6.08], [3.74, 8.8, 3.11], [6.72, 2.3, 6.25], [6.24, 7.52, 4.68], [2.45, 5.12, 8.48], [6.67, 6.96, 7.53], [4.46, 2.29, 8.62], [1.28, 6.64, 2.77], [2.07, 2.4, 6.21], [2.95, 7.93, 0.12], [0.56, 8.77, 1.08], [3.75, 7.55, 6.44], [8.51, 7.93, 9.61], [9.36, 7.55, 4.72], [4.41, 0.98, 1.1], [0.99, 8.16, 8.29], [0.4, 5.86, 10.15], [7.83, 9.45, 6.76], [8.26, 8.95, 1.65], [7.37, 1.1, 1.36], [3.43, 4.83, 0.52], [9.25, 6.14, 7.41], [1.99, 0.62, 2.72], [5.77, 7.06, 1.18], [10.29, 0.33, 10.36], [1.53, 8.99, 5.29], [7.0, 4.71, 4.28], [9.99, 3.36, 7.83], [2.36, 0.04, 8.68], [4.78, 2.38, 3.52]]}}, "density": {"method": "The volume that VASP's r²SCAN+rVV10 gave after the learned potential's quench.", "known_error": "It was 4% from the measured density (root mean square) in 45 oxide glasses and dense films.", "g_per_cm3": 5.89}, "thermal_conductivity": {"method": "Calculated by the harmonic theory of Allen and Feldman, in r²SCAN+rVV10 without spin, by our plane-wave PAW DFT code. That relaxed the cell's atoms again at its volume, to 0.003 eV/Å, and found its force constants by perturbation theory, at 500 eV and Γ. They were interpolated to 4×4×4 wavevectors, with the long-ranged forces of the Born charges. A mode's diffusivity sums its couplings to the others by the heat flux, and we gave that sum's delta function a Gaussian's standard deviation of 0.95 meV, which is four spacings of the lower half of the modes. The modes have Bose–Einstein statistics, and the structure is frozen at every temperature. Anharmonicity, the long free paths of sound waves, any electrons' heat and a film's interfaces are left out.", "known_error": "It usually reads low, and it failed its check on films. For about 55 bulk oxide glasses at room temperature, it gave a median 0.8 of the measured value, and 0.65 to 1.1 for eight in ten. About a quarter of those were measured as diffusivities, which we multiplied by our own heat capacities. For 19 oxide and nitride films the median was 0.8 too, but that range was 0.5 to 1.6, and it predicted the changes between one laboratory's films no better than assuming none. In–Zn and In–Ga–Zn oxides read 0.45 to 0.75, and no oxide of Hf or Zr could be checked. Other temperatures are nearly unchecked, and the cold values can be much lower still, as Si₃N₄'s was at 100 K.", "at_300_k_w_per_m_k": 0.836, "along_x_y_and_z_at_300_k_w_per_m_k": [0.828, 0.858, 0.823], "by_temperature_w_per_m_k": {"100 K": 0.505, "150 K": 0.643, "200 K": 0.733, "250 K": 0.794, "300 K": 0.836, "400 K": 0.887, "500 K": 0.915, "600 K": 0.931}}, "dielectric_response": {"method": "Perturbation theory in r²SCAN+rVV10 by our DFT code, on a shifted 2×2×2 mesh, with the ions' part from the harmonic modes at Γ. One soft mode can dominate that part in a cell.", "known_error": "These weren't themselves checked against measurements. In 356 oxide cells both constants were a median 2% above those of a method in VASP, whose static constant erred by about 25% against measured oxides. That one was 1.6 to 1.8 times too high for five of nine films with much La or Zr, and only 0.4 to 0.6 of the four highest measured constants, those of Nb₂O₅, SrTa₂O₆, LaLuO₃ and a bismuth borate.", "electronic_dielectric_constant": 4.19, "static_dielectric_constant": 13.4, "mean_born_charges_e": {"Ga": 2.87, "O": -2.07, "Sn": 3.96, "Zn": 2.13}}, "run_times": ["r²SCAN+rVV10 relaxation, perturbation theory with a field and Allen–Feldman sums in our DFT code (99 atoms): 554 s on 16 vCPUs (AMD EPYC)."]}